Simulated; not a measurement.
{"formula": "Sc3Zn3N", "space_group": "Fd-3m", "property": "electric field gradients and quadrupole couplings", "method": {"name": "r²SCAN", "program": "dft", "known_error": "In our tests on 74 crystals, 83 quadrupole couplings of various elements lay typically 10% from the measured ones, and within 25% four times in five, though small ones can be far off."}, "notes": ["The gradients are for atoms at rest. Vzz is the tensor's principal value of largest size. A coupling is the size of eQVzz/h, for the isotope's tabulated quadrupole moment Q (Stone, IAEA, INDC(NDS)-0833, 2021). A site's number counts its element's sites in the structure's order."], "structure": {"origin_choice": 2, "cell": {"a": 11.995}, "sites": [["Sc", "48f", 0.4385, 0.125, 0.125], ["Zn", "16c", 0, 0, 0], ["Zn", "32e", 0.2047, 0.2047, 0.2047], ["N", "16d", 0.5, 0.5, 0.5]], "relaxed_in": "r²SCAN", "starting_structure": "a calculated one from the Alexandria database"}, "values": {"sites": {"Sc": {"Vzz_1e21_V_per_m2": -3.81, "asymmetry": 0.26, "Vzz_axis": "along ⟨110⟩", "isotope": "45Sc", "quadrupole_coupling_size_MHz": 20.3, "highest_NQR_line_MHz": 4.32}, "Zn1": {"Vzz_1e21_V_per_m2": 0.0}, "Zn2": {"Vzz_1e21_V_per_m2": -1.35, "asymmetry": 0.0, "isotope": "67Zn", "quadrupole_coupling_size_MHz": 3.99, "highest_NQR_line_MHz": 1.2}, "N": {"Vzz_1e21_V_per_m2": -0.52, "asymmetry": 0.0, "isotope": "14N", "quadrupole_coupling_size_MHz": 0.258, "highest_NQR_line_MHz": 0.193}}}, "ground_state": {"method": "r²SCAN", "program": "dft", "energy_above_hull_meV_per_atom": 0, "magnetic_order": "none"}, "notes_on_the_results": {"notes": ["At Zn1, Vzz is under 0.005 in size, and is counted as zero.", "At Zn2 and N, a coarser mesh of k-points may change the gradient by up to a quarter, or by 0.04 × 10²¹ V/m² where it is small."]}, "run_times": {"this_property": ["r²SCAN single point with electric field gradients (28 atoms, 6×6×6 k-mesh): 12 s on 16 vCPUs (AMD EPYC).", "r²SCAN single point with electric field gradients (28 atoms, 5×5×5 k-mesh): 22 s on 4 vCPUs (AMD EPYC).", "Together these used 4.7 vCPU-minutes."]}}